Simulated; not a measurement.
{"formula": "C26H32N2O2", "space_group": "P1", "property": "refractive index and optical absorption", "method": {"name": "r²SCAN+rVV10 by independent particles, moved to HSE06's gap, without excitons, local fields, phonons or spin–orbit coupling", "program": "dft", "known_error": "In our tests on three crystals of molecules or rare-gas atoms the refractive index was 6 to 9% too high, partly because their relaxed cells are denser than the measured ones."}, "notes": ["Local fields, which are strong in a molecule or a molecular ion, would lower the index most along its bonds, and can halve the birefringence, though they hardly changed a carbonate's.", "The onsets rest on HSE06's gap, which is too narrow in such crystals, and leave out excitons, which lower a real edge and so take back much of that error, or reverse it. In our two tests, that gap lay 0.3 and 0.4 eV above the measured edge of absorption.", "Coordinates of k are in the reciprocal axes of the conventional cell.", "The remaining notes are on the crystal's structure and ground state.", "In a crystal of molecules, the gap in r²SCAN+rVV10 was typically 35 to 45% narrower than by G₀W₀ in our tests."], "caution": "Some of these results are doubtful; see the notes after them.", "values": {"refractive_index_at_long_wavelengths": 1.74, "electronic_permittivity": 3.04, "refractive_index_at_589_nm": 1.81, "refractive_index_at_589_nm_by_polarisation": {"at 39° from c": 1.57, "at 17° from a": 1.81, "at 25° from b": 2.01}, "birefringence_at_long_wavelengths": 0.336, "birefringence_at_589_nm": 0.433, "abbe_number": 12, "onset_of_direct_absorption_at_1_per_μm_eV": 3.26, "onset_above_band_gap_eV": 0.01, "onset_of_direct_absorption_at_10_per_μm_eV": 3.27, "direct_absorption_at_589_nm_per_μm": 0, "efficiency_of_an_ideal_solar_cell_0.5_μm_thick_by_direct_absorption_percent": 1.2}, "structure": {"cell": {"a": 6.195, "b": 9.461, "c": 10.017, "alpha": 67.52, "beta": 86.14, "gamma": 83.86}, "sites": [["C", "1a", 0, 0, 0], ["C", "1a", -0.0468, 0.9475, 0.5575], ["C", "1a", 0.0287, 0.6672, 0.4465], ["C", "1a", 0.173, 0.6838, 0.9741], ["C", "1a", 0.1333, 0.8185, 0.3934], ["C", "1a", 0.2201, 0.5691, 0.9194], ["C", "1a", 0.1632, 0.872, 0.5165], ["C", "1a", 0.2852, 0.1541, 0.8764], ["C", "1a", 0.3443, 0.8004, 0.3137], ["C", "1a", 0.4113, 0.1317, 0.642], ["C", "1a", 0.3708, 0.372, 0.2705], ["C", "1a", 0.4787, 0.1525, 0.7763], ["C", "1a", 0.4273, 0.2509, 0.2257], ["C", "1a", 0.5875, 0.301, 0.7404], ["C", "1a", 0.6176, 0.9607, 0.1733], ["C", "1a", 0.645, 0.2192, 0.1899], ["C", "1a", 0.7027, 0.8497, 0.1199], ["C", "1a", 0.7223, 0.0963, 0.1375], ["C", "1a", 0.7184, 0.4325, 0.2505], ["C", "1a", 0.8012, 0.3045, 0.6553], ["C", "1a", 0.8071, 0.6985, 0.9074], ["C", "1a", 0.792, 0.3146, 0.2049], ["C", "1a", 0.8716, 0.5853, 0.8534], ["C", "1a", 0.8911, 0.867, 0.0326], ["C", "1a", 0.9118, 0.1125, 0.0502], ["C", "1a", 0.9599, 0.7503, 0.9707], ["H", "1a", -0.0126, 0.219, 0.017], ["H", "1a", -0.0282, 0.9741, 0.6527], ["H", "1a", 0.0028, 0.6325, 0.3569], ["H", "1a", 0.0275, 0.9068, 0.3142], ["H", "1a", 0.1322, 0.5759, 0.5242], ["H", "1a", 0.1691, 0.2526, 0.8233], ["H", "1a", 0.2992, 0.7182, 0.0219], ["H", "1a", 0.2021, 0.3967, 0.2984], ["H", "1a", 0.2255, 0.7735, 0.6104], ["H", "1a", 0.3375, 0.0239, 0.6716], ["H", "1a", 0.2922, 0.2253, 0.5826], ["H", "1a", 0.2866, 0.9542, 0.4837], ["H", "1a", 0.312, 0.7663, 0.2247], ["H", "1a", 0.3364, 0.1637, 0.9751], ["H", "1a", 0.3842, 0.5135, 0.925], ["H", "1a", 0.3036, 0.1821, 0.2186], ["H", "1a", 0.4611, 0.712, 0.3837], ["H", "1a", 0.4744, 0.3993, 0.6806], ["H", "1a", 0.5498, 0.1305, 0.5691], ["H", "1a", 0.5953, 0.0561, 0.835], ["H", "1a", 0.6171, 0.3127, 0.8423], ["H", "1a", 0.6227, 0.7454, 0.1477], ["H", "1a", 0.6404, 0.749, 0.8975], ["H", "1a", 0.7546, 0.5457, 0.8023], ["H", "1a", 0.7755, 0.3166, 0.5446], ["H", "1a", 0.8906, 0.3997, 0.6503], ["H", "1a", 0.9045, 0.1983, 0.7061], ["H", "1a", 0.833, 0.5065, 0.2615], ["H", "1a", 0.8196, 0.874, 0.5813], ["H", "1a", 0.8712, 0.6761, 0.4999], ["H", "1a", 0.9038, 0.055, 0.4687], ["H", "1a", 0.9637, 0.2973, 0.1818], ["O", "1a", 0.1826, 0.0142, 0.915], ["O", "1a", 0.4359, 0.9452, 0.2585], ["N", "1a", 0.0741, 0.5189, 0.8595], ["N", "1a", 0.5108, 0.4637, 0.2831]], "relaxed_in": "r²SCAN+rVV10", "starting_structure": "a measured one from the Crystallography Open Database"}, "ground_state": {"method": "r²SCAN+rVV10", "program": "dft", "energy_above_hull_meV_per_atom": 152, "magnetic_order": "none"}, "notes_on_the_results": {"notes": ["Every transition is moved up by 0.75 eV, which makes the least direct gap 3.26 eV, as in HSE06. That is also its band gap, to within 0.02 eV.", "The transition across r²SCAN+rVV10's least direct gap, at the zone-boundary point k = (0, 0.5, 0.5), is weak: its Kane energy 2|p|²/m is 0.59 eV, as a mean over polarisations. The first transition at that point whose mean Kane energy is 1 eV or more lies 1.12 eV higher. But absorption is strong just above that gap, so the transition across the least direct gap doesn't describe the edge.", "Some polarisation reaches 1 per μm at 3.26 eV, but from 3.55 to 4.24 eV none does, and only at 4.57 eV do they all. The first polarisation lies at 10° from b and the last at 43° from c, 78° apart. In between, the strongest absorption falls back to 0.00 per μm, at 3.60 eV.", "Up to 10 eV, the mean ε₂, smoothed by 0.1 eV, has 6 peaks, of which the lowest in energy and the most prominent are 2.7 at 3.4 eV, 2.9 at 4.5 eV, 2.3 at 5.7 eV and 4.4 at 6.2 eV.", "A weaker band lies below the main absorption, and the onset at 1 per μm may be either's.", "The remaining notes are on the crystal's structure and ground state.", "The crystal's relaxation moved far from the starting structure.", "Its volume ends 7% smaller than in the measured structure from which it began. The calculation leaves out thermal and zero-point expansion."]}, "run_times": {"this_property": ["HSE06 single point with band energies (62 atoms, 24 k-points, bands at 4 k-points): 31 s on 32 vCPUs (AMD EPYC).", "r²SCAN+rVV10 single point with independent-particle optics (62 atoms, 36 k-points, 18-point k-mesh for the optics, 218 bands, k·p interpolation between the k-points): 51 s on 16 vCPUs (Intel Xeon).", "r²SCAN+rVV10 single point with independent-particle optics (62 atoms, 36 k-points, 1 k-point for the optics, 84 empty bands): 48 s on 16 vCPUs (AMD EPYC).", "Together these used 43 vCPU-minutes."]}}